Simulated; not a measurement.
{"formula": "PmBr2F", "space_group": "R3m", "property": "effective masses", "method": {"name": "r²SCAN+rVV10 without spin–orbit coupling or phonons, as the bare bands' conductivity masses, averaged over each edge's carriers at 300 K", "program": "Our DFT code and BoltzTraP2 26.3.1", "known_error": "We have no test with 4f electrons in the core, and in our tests against HSE06 with spin–orbit coupling, r²SCAN's mean masses were 8% off for the electrons of 12 semiconductors and 13% off for the holes of nine, which were mostly too light."}, "notes": ["A carrier's mass is the harmonic mean over directions.", "The distance to the next band is the least at one k-point, among the states within 0.1 eV of the edge.", "Real 4f levels, which are left out, can lie within the gap, and then take the place of a band edge.", "Coordinates of k are in the reciprocal axes of the conventional cell.", "The remaining notes are on the crystal's structure and ground state.", "Pm is calculated as trivalent, with its 4f electrons held in the core, so their moment and levels are left out. Its PAW file is pslibrary's, regenerated with an added f projector that was set by agreement with VASP.", "The gap in r²SCAN+rVV10 is usually too narrow, but the 4f levels that are left out, above all Pr's and Tb's, can really lie inside a wide gap, and make the real one narrower still."], "values": {"electron_mass_mₑ": 0.93, "electron_masses_by_direction_mₑ": {"in the ab plane": 0.69, "along c": 3.2}, "electron_density_of_states_mass_mₑ": 1.1, "effective_density_of_conduction_states_at_300_K_per_cm3": 2.8e+19, "conduction_bottom_at": "zone-boundary point k = (0, 0, 1.5)", "distance_to_the_next_conduction_band_eV": 1.1, "hole_mass_mₑ": 1.1, "hole_masses_by_direction_mₑ": {"in the ab plane": 2.9, "along c": 0.5}, "hole_density_of_states_mass_mₑ": 1.6, "effective_density_of_valence_states_at_300_K_per_cm3": 5.1e+19, "valence_top_at": "Γ", "distance_to_the_next_valence_band_eV": 0.14}, "structure": {"cell": {"a": 4.073, "c": 21.024}, "sites": [["Pm", "3a", 0, 0, 0], ["Br", "3a", 0, 0, 0.2408], ["Br", "3a", 0, 0, 0.4259], ["F", "3a", 0, 0, 0.6666]], "relaxed_in": "r²SCAN+rVV10", "starting_structure": "a calculated one from the Alexandria database"}, "ground_state": {"method": "r²SCAN+rVV10", "program": "our DFT code", "energy_above_hull_meV_per_atom": 0, "magnetic_order_without_4f_moments": "none"}, "notes_on_the_results": {"notes": ["The remaining notes are on the crystal's structure and ground state.", "The crystal's relaxation began in space group Cm with 4 atoms in the primitive cell, and ended within 0.03 Å of the higher symmetry of space group R3m."]}, "run_times": {"this_property": ["Our DFT code, r²SCAN+rVV10 single point with band energies, 5 runs (4 atoms, 100 k-points): from 12 s (bands at 261 k-points) to 22 s (bands at 320 k-points) on 4 vCPUs (Intel Xeon), summing to 90 s.", "BoltzTraP2, band interpolation and Boltzmann transport (4 atoms, 4 bands, 637 irreducible k-points): 9 s on 4 vCPUs (AMD EPYC).", "Together these used 6.6 vCPU-minutes."]}}